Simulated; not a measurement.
{"formula": "BaSrAg2S2F2", "space_group": "P4mm", "property": "lattice thermal conductivity", "of": {"temperature_K": 600}, "method": {"name": "the phonons' Boltzmann equation with three-phonon, four-phonon and isotope scattering, and wave-like tunnelling between branches, on forces from r²SCAN", "program": "The DFT code, phono3py 4.13 and FourPhonon 1.3, with our own scripts for the force constants", "known_error": "In our tests near 300 K, some in PBEsol, crystals that were too anharmonic for this method or had imaginary modes came out at 0.3 to 4 times the measured value."}, "notes": ["Ba and Sr are ordered here on sites with like surroundings, over which a real sample may mix them at random. The conductivity is the ordered model's. Scattering by disorder is left out, so the disordered alloy's may be several times lower, above all where it mixes unlike masses.", "Wavevectors q are in the reciprocal axes of the conventional cell.", "The remaining notes are on the crystal's structure and ground state.", "r²SCAN puts Cu's and Ag's filled d levels too high, so such a compound's gap is typically 0.6 to 1.1 eV too narrow, and can close."], "caution": "Some of these results are doubtful; see the notes after them.", "structure": {"cell": {"a": 4.155, "c": 9.253}, "sites": [["Ag", "2c", 0.5, 0, 0], ["Ba", "1a", 0, 0, 0.3447], ["Sr", "1b", 0.5, 0.5, 0.666], ["S", "1a", 0, 0, 0.8176], ["S", "1b", 0.5, 0.5, 0.1862], ["F", "2c", 0.5, 0, 0.5192]], "relaxed_in": "r²SCAN", "starting_structure": "a calculated one from the Open Quantum Materials Database"}, "values": {"conductivity_W_per_m_K": null}, "ground_state": {"method": "r²SCAN", "program": "dft", "energy_above_hull_meV_per_atom": 6, "magnetic_order": "none"}, "notes_on_the_results": {"notes": ["The conductivity isn't settled, since in displacements as large as thermal motion's at 600 K the cubic forces are 33.6% of the harmonic ones, and we trust force constants of the lattice at rest only up to 30%. The fitted force constants give no imaginary phonon.", "Its phonons' widths are on average 25.1% of their frequencies, counting none as over 100%, where we trust this perturbation theory only up to 8%. Without four-phonon scattering, whose calculated rates are unsure once they are so high, the mean width would be 13.4%. The solution itself came to 0.56 W/(m K), as a mean over directions. That and the figures below may be far off, and count as no values. In our tests, crystals that were too anharmonic mostly came out at 0.4 to 0.9 times their measured conductivities, but CuI at 4 times. The force constants were fitted to the forces in 140 randomly displaced supercells, with Born charges found by perturbation theory with r²SCAN.", "By direction, the solution came to 0.67 W/(m K) in the plane of a and b, and 0.32 along c.", "The heat capacity is 2.04 MJ/(m³ K). In displacements as large as classical thermal motion's, the cubic forces are 34% of the harmonic ones. The strongest bonds set that figure, which says little of a loosely held atom. Over all the modes, most of which carry little heat, the phonons' widths are on average 25.1% of their frequencies, and would be 13.4% without four-phonon scattering. Four-phonon collisions make 38% of the scattering of those that carry the heat.", "Half of the heat is carried by phonons below 72 cm⁻¹, and nine tenths below 261, in a spectrum that reaches 365. Half is carried by free paths of over 0.89 nm, in modes that hold 6.0% of the heat capacity. Half is carried by phonons that are faster than 1.8 km/s, and half by those that live longer than 0.56 ps. These medians follow whichever modes still carry the heat, so more scattering can raise them. Those figures are of the mean over directions. In the worst one, half of the heat is carried by modes that hold 0.06% of the heat capacity, and the carriers' velocities have a median component that way of 2.1 km/s, and their lifetimes a median of 4.3 ps. In the best, those are 4.2%, 1.4 km/s and 0.51 ps.", "By frequency, in steps of 50 cm⁻¹ from zero, the shares of the heat are 37, 24, 14, 4, 9 and 8%, with 5% above 300. By branch, counted from the lowest at each wavevector, the first 6 carry 11, 17, 12, 4, 5 and 4%, and the other 18 together 48%.", "These are the 8 modes with the largest shares of the heat on this mesh of 1,183 wavevectors, each with its number of equivalent wavevectors, its frequency, speed and lifetime, and their joint share: branch 3 at q = (0, 0, 1/7), ×2, 19 cm⁻¹, 3.7 km/s, 12 ps, 3.4%; branch 2 at q = (1/13, 0, 0), ×4, 14 cm⁻¹, 2.3 km/s, 8.6 ps, 2.5%; branch 1 at q = (1/13, 0, 1/7), ×8, 16 cm⁻¹, 1.9 km/s, 7.4 ps, 2.4%; branch 3 at q = (1/13, 0, 0), ×4, 26 cm⁻¹, 3.9 km/s, 2.8 ps, 2.2%; branch 3 at q = (1/13, 1/13, 0), ×4, 35 cm⁻¹, 3.5 km/s, 3.1 ps, 1.7%; branch 1 at q = (1/13, 0, 0), ×4, 13 cm⁻¹, 2.0 km/s, 7.3 ps, 1.6%; branch 2 at q = (1/13, 0, 1/7), ×8, 17 cm⁻¹, 2.0 km/s, 4.3 ps, 1.4%; branch 2 at q = (2/13, 1/13, 1/7), ×16, 31 cm⁻¹, 2.1 km/s, 1.9 ps, 1.1%. The modes nearest Γ also stand for the longer waves that the mesh misses, so their shares, and those of the lowest frequencies, depend on the mesh. The four-phonon rates are sampled at random, so the lifetime and share of a mode that is scattered mostly that way can be far off.", "It would be 56% higher without four-phonon scattering, the same with one isotope of each element, and 1% lower by relaxation times, which treat every collision as resisting the flow. Tunnelling between modes gives 41% of it, or 0.23 W/(m K), which is left out of the shares of the heat above. Our own correction for the longest sound waves, which phono3py's mesh samples poorly, gives 4% of the conductivity. In grains of 100 nm, whose walls scatter every phonon, it is 0.54 W/(m K), or 96% as much. That includes 0.23 W/(m K) of tunnelling, which was calculated again with the walls' scattering added to the modes' widths. Of the heat in those grains, tunnelling aside, half is carried below 78 cm⁻¹ and nine tenths below 261, and the lowest three branches carry 37%. With tunnelling, the conductivity within such a grain is 0.66 W/(m K) along a, 0.66 along b and 0.31 along c. Tunnelling isn't calculated again for the mean values without four-phonon scattering and with one isotope of each element, but is held at 0.23 W/(m K).", "By the fitted force constants, the lowest optical mode at Γ is 40 cm⁻¹, moving the atoms mostly perpendicular to c, with 59% of its kinetic energy on Ag, 20% on Ba and 12% on Sr; and the lowest mode of the waves that double the cell, at A, is 20 cm⁻¹, moving the atoms mostly perpendicular to c, with 100% of its kinetic energy on Ag. Under 40 cm⁻¹ the fit can be off by tens of cm⁻¹, and can hide a weak instability. A mode can be low because its atoms are heavy, so these shares needn't show which atom is held most loosely.", "At 600 K its phonons are strongly damped. Heat then also shifts their frequencies, which is left out, and can change the value by a third or more.", "A separate calculation of its harmonic spectrum, by frozen waves, found no imaginary mode at its own wavevectors."]}, "run_times": {"this_property": ["Drawing of randomly displaced supercells: 1 s on 4 vCPUs (Intel Xeon).", "r²SCAN single point, 130 runs: from 11 s (24 atoms, 12 k-points) to 34 s (40 atoms, 2×2×2 k-mesh) on 4 vCPUs (AMD EPYC), summing to 44 min.", "r²SCAN single point, 14 runs: from 12 s (24 atoms, 36 k-points) to 33 s (40 atoms, 16 k-points) on 16 vCPUs, summing to 3.8 min.", "r²SCAN DFPT permittivity and Born charges with their ground state (8 atoms, 100 k-points, further k-points of its own for the field's response): 37 s on 4 vCPUs (AMD EPYC).", "phono3py and FourPhonon, phonon Boltzmann transport with three-phonon scattering and randomly sampled four-phonon processes, after a fit of force constants to given forces (8 atoms, 1,183 three-phonon q-points): 2.5 min on 16 vCPUs (AMD EPYC).", "Together these used 4.7 vCPU-hours."]}}